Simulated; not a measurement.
{"formula": "ZnGa2Te2S2", "space_group": "P1", "property": "band gap under pressure", "method": {"name": "r²SCAN+rVV10, from cells of slightly less and more volume with the shape and atoms relaxed, at 0 K", "program": "dft", "known_error": "In our tests of r²SCAN on nine mostly stiff crystals without moments, the gap's dE/d ln V was on average 1.0 eV from the measured one and its dE/dP 7 meV per GPa, though a soft crystal's error per GPa can be many times that."}, "notes": ["The slopes leave out spin–orbit coupling, which can change them.", "The remaining notes are on the crystal's structure and ground state.", "The gap in r²SCAN+rVV10 is typically 20 to 30% too narrow, by our tests."], "values": {"gap_slope_with_pressure_meV_per_GPa": null, "gap_slope_with_log_volume_eV": null, "least_direct_gap_slope_with_log_volume_eV": -3.96, "hydrostatic_bulk_modulus_GPa": 43.6}, "structure": {"cell": {"a": 5.531, "b": 5.727, "c": 6.741, "alpha": 113.03, "beta": 113.61, "gamma": 90.2}, "sites": [["Zn", "1a", 0, 0, 0], ["Ga", "1a", 0.2795, 0.7742, 0.4919], ["Ga", "1a", 0.4944, 0.5486, 0.9857], ["Te", "1a", 0.092, 0.1563, 0.7146], ["Te", "1a", 0.864, 0.3994, 0.2704], ["S", "1a", 0.3802, 0.8897, 0.2371], ["S", "1a", 0.6279, 0.6567, 0.7453]], "relaxed_in": "r²SCAN+rVV10", "starting_structure": "a calculated one from the Open Quantum Materials Database"}, "ground_state": {"method": "r²SCAN+rVV10", "program": "dft", "energy_above_hull_meV_per_atom": 38, "band_gap_eV": 1.92, "band_gap_with_spin_orbit_eV": 1.84, "magnetic_order": "none"}, "notes_on_the_results": {"notes": ["With 2% less and more volume (steps of 0.02 in ln V), and the shape and atoms relaxed, the pressure changes by +0.91 and −0.83 GPa, which is a bulk modulus of 43.6 GPa. Each 1% of volume changes a by 0.37%, b by 0.37% and c by 0.23%, and the angles too.", "The r²SCAN+rVV10 gap changes by +43 meV when squeezed and by −80 meV when stretched. Those make no single slope, as the bottom of the conduction bands moves to another k-point when squeezed. The squeezed side alone gives a dE/d ln V of −2.15 eV and the stretched side −4.02, and neither counts as a result.", "The least direct gap changes by +78 meV when squeezed and by −80 meV when stretched, so its dE/d ln V is −3.96 eV and its dE/dP is 90.9 meV per GPa."]}, "run_times": {"this_property": ["r²SCAN+rVV10 relaxation in a fixed cell, 9 runs (7 atoms, 240 k-points): from 13 s (1 step) to 33 s (5 steps) on 16 vCPUs (AMD EPYC), summing to 4.0 min.", "r²SCAN+rVV10 single point with band energies, 3 runs (7 atoms, bands at 106 k-points): from 9 s (64 k-points) to 13 s (4×4×4 k-mesh) on 16 vCPUs (AMD EPYC), summing to 31 s.", "Together these used 71 vCPU-minutes."]}}